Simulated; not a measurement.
{"material": "amorphous SiO₂/largely crystalline HfO₂ with an oxide layer of 75% Ge and 25% Pm", "family": "dipole layers between amorphous silica and largely crystalline hafnia", "design": {"dopant": "Ge", "codopant": "Pm", "share": 25}, "added_cations_1e14_per_cm2": {"Ge": 5.44, "Pm": 1.81}, "method": "Learned potentials made this structure. NEP89 quenched the two films, and PET-MAD relaxed them, and then, with every mass set to 25 u, melted the middle of the stack at 5000 K, held it at 3200 K for 4.5 ps, cooled it to 1400 K in 9 ps and then to 100 K, and relaxed it. r²SCAN in our DFT code at 500 eV (PAW, Γ point, dipole correction) then relaxed it for up to 12 steps, towards 0.12 eV/Å. Atoms tagged 0 stayed where the potentials put them, and those tagged 2 moved as one body. The undoped stacks' and crystalline oxides' values were calculated beforehand in our DFT code, with the same PAW files. A threshold shift is the vacuum step of a blank, which is the same stack with a layer of HfO₂, less this stack's. The learned potential is poor for open 4f shells, so it melted La in place of Pm, and only the DFT relaxation tells the two apart. There Pm is trivalent, with its 4f electrons held in the core, so their levels are left out of the gap.", "check_against_measurements": "This method missed its check: for six elements, differences between mean shifts were 0.32 V off, where 0.25 was allowed and predicting no change gives 0.44. That supports a large change's direction, and not its size. The other quantities are unchecked. No measured shift was compared for Ge. No measured shift was compared for Pm.", "limits": "There is no silicon channel, gate metal or fixed charge, and the layer was put at the interface by hand. The potentials have no explicit long-range electrostatics. PET-MAD's energies favour large dipoles more than r²SCAN's do, so it probably exaggerates differences between layers. The slab's free faces can set its gap. The melt's height is fixed by an assumed volume for each oxide, which the added thickness mostly repeats.", "note": "This is one small glass. Its step scatters from glass to glass by 0.6 to 1.2 V, depending on the layer, so only the mean of many is a prediction. A state's shares are as our DFT code divides it among the atoms, and another division would give other shares.", "caution": "Some of these results are doubtful; see the notes after them.", "zero_of_the_shifts": "The blank only adds HfO₂ to HfO₂, which should shift nothing, yet its vacuum step lies 0.26 ± 0.05 V from that of the stack with no layer, for an unknown cause. So the zero of these shifts is unsure by about that much, and those from the blank were mostly more negative than the measured ones. This layer's mean shift is negative from the blank and positive from the stack with no layer, so the calculation doesn't show which way it moves a threshold.", "threshold_shift_of_all_cells_V": {"mean": -0.128, "standard_error": 0.075, "cells": 126, "mean_from_the_stack_with_no_layer": 0.147}, "r2SCAN": {"vacuum_step_hafnia_less_silica_eV": -0.539, "slab_gap_eV": 3.589, "highest_filled_state_shares": {"O": 0.95, "Si": 0.0, "Hf": 0.05, "Ge": 0.0, "Pm": 0.0}, "lowest_empty_state_shares": {"O": 0.61, "Si": 0.03, "Hf": 0.13, "Ge": 0.21, "Pm": 0.02}, "threshold_shift_V": -0.487, "largest_force_left_eV_per_angstrom": 0.24, "dopants": {"Ge": {"effective_coordination_number": 4.17, "oxygen_bond_angstrom": 1.774, "share_of_its_oxygens_on_Si": 0.19, "share_of_its_oxygens_on_Hf": 0.67}, "Pm": {"effective_coordination_number": 5.92, "oxygen_bond_angstrom": 2.418, "share_of_its_oxygens_on_Si": 0.08, "share_of_its_oxygens_on_Hf": 0.92}}, "Si_O_Si_bridges": 44, "oxygens_on_one_Si": 8, "O_O_bonds": 0}, "structure_from_the_learned_potentials": {"cell_angstrom": [10.5, 10.5, 29.0], "elements": "O Si O Si O O O O O O Si O Si O O O O Si O Si O O O Si O O Si O O O O Si Si Si O O Si O Si O O O O O O O Si Si Si O Si O Si Si O Si O O O O Si O Si Si O O O O O O Si O O Hf O O O O O O O Hf O O Hf O O Hf Hf Hf Hf O O O O O Hf O O O O O Hf O Hf Hf Hf O Hf O Hf Hf O O O Hf O Hf Hf O O O O Hf O O O O O O Hf O O Hf O O Hf O O Hf Hf O O O O O O O O Ge Ge O O O O O O O Ge Ge Ge O Ge O O Pm Pm", "tags": "10001100010110110101101110011001111100011100111000100111100001000000010011211212221112221112221121211221212112211211211221221222211222112112221111111111111111111111111", "positions_angstrom": [[1.234, 3.524, 9.993], [8.499, 0.38, 6.443], [6.005, 5.307, 8.035], [9.253, 5.872, 6.978], [6.454, 2.096, 12.027], [7.047, 3.607, 9.824], [2.183, 1.842, 8.224], [8.112, 10.235, 7.886], [0.698, 2.908, 6.303], [6.132, 9.177, 9.528], [9.8, 2.844, 7.15], [7.92, 6.182, 10.615], [1.001, 2.092, 9.3], [5.594, 0.103, 7.416], [2.743, 5.351, 11.142], [8.878, 2.107, 10.974], [1.512, 9.627, 7.892], [5.593, 9.093, 11.053], [10.091, 1.973, 8.487], [9.276, 6.719, 9.866], [4.463, 3.931, 9.92], [7.318, 10.379, 5.431], [6.782, 1.078, 9.658], [4.168, 4.518, 11.436], [6.488, 9.795, 12.192], [7.854, 5.862, 6.146], [1.434, 7.113, 6.129], [9.458, 10.248, 12.042], [2.694, 8.126, 9.873], [1.994, 0.681, 5.863], [9.397, 4.352, 7.516], [10.134, 8.778, 11.897], [10.045, 1.152, 11.532], [1.202, 4.866, 10.888], [9.648, 8.004, 13.231], [5.649, 7.52, 11.292], [5.011, 2.874, 6.228], [5.503, 6.865, 5.928], [4.252, 7.87, 5.936], [9.582, 8.172, 10.517], [1.234, 9.065, 11.796], [0.787, 1.021, 10.502], [9.069, 6.907, 8.241], [4.816, 9.271, 5.22], [0.142, 5.868, 10.167], [3.155, 7.812, 12.795], [6.695, 6.366, 11.704], [2.5, 8.381, 8.284], [2.096, 2.129, 6.619], [8.59, 2.023, 6.42], [2.763, 8.648, 11.412], [5.71, 4.23, 5.647], [5.738, 3.947, 8.911], [8.478, 7.27, 14.157], [0.548, 4.608, 12.358], [7.287, 2.234, 10.64], [9.182, 6.074, 14.973], [1.685, 7.072, 7.748], [0.053, 6.23, 6.01], [9.991, 10.393, 6.137], [1.025, 9.971, 6.362], [5.624, 5.164, 11.813], [6.66, 10.376, 8.598], [6.28, 5.552, 6.434], [3.852, 8.416, 7.402], [5.303, 1.534, 5.346], [3.381, 3.003, 6.194], [5.571, 2.79, 7.772], [1.128, 8.597, 5.534], [0.067, 1.796, 12.938], [5.718, 0.02, 5.793], [2.946, 6.941, 5.443], [9.48, 5.343, 17.956], [1.322, 8.322, 16.858], [6.471, 9.276, 21.96], [7.833, 8.29, 15.245], [1.24, 5.389, 20.169], [6.469, 4.029, 21.962], [8.238, 0.077, 20.066], [8.222, 3.703, 23.773], [8.221, 8.955, 23.774], [4.719, 5.144, 22.255], [4.546, 1.676, 14.256], [10.002, 9.014, 16.763], [9.931, 0.995, 19.638], [9.97, 9.277, 21.957], [1.228, 1.261, 23.72], [8.22, 10.392, 22.247], [9.998, 6.401, 19.604], [2.85, 6.55, 19.616], [6.514, 6.541, 19.524], [9.973, 1.303, 21.766], [4.722, 1.261, 23.72], [2.967, 4.03, 21.962], [6.425, 5.078, 18.186], [3.375, 8.37, 19.371], [4.721, 10.391, 22.248], [2.634, 1.864, 18.476], [1.218, 3.701, 23.78], [3.402, 4.98, 14.732], [4.062, 2.907, 16.248], [6.47, 6.554, 21.771], [2.97, 7.807, 23.352], [8.386, 3.562, 16.374], [2.969, 2.554, 23.347], [8.055, 3.88, 18.459], [9.97, 2.557, 23.348], [1.227, 3.927, 17.27], [6.111, 0.777, 13.403], [1.216, 8.954, 23.774], [1.22, 5.142, 22.255], [7.92, 8.545, 17.283], [6.061, 4.011, 14.718], [2.972, 1.307, 21.76], [1.194, 0.009, 20.053], [3.07, 10.332, 19.197], [4.716, 3.701, 23.776], [3.743, 0.797, 16.058], [10.25, 4.906, 16.177], [9.973, 4.026, 21.961], [8.213, 1.264, 23.718], [1.224, 6.337, 16.048], [1.226, 6.514, 23.724], [1.219, 10.393, 22.247], [8.173, 5.288, 20.116], [2.975, 6.557, 21.768], [2.968, 9.282, 21.965], [9.97, 6.553, 21.77], [8.222, 6.513, 23.726], [8.568, 7.699, 19.068], [6.45, 0.521, 19.045], [6.468, 1.304, 21.762], [4.721, 8.951, 23.774], [6.471, 7.805, 23.352], [7.591, 1.424, 14.618], [6.592, 2.463, 18.818], [9.97, 7.809, 23.35], [4.674, 5.586, 20.077], [1.02, 7.404, 18.637], [6.468, 2.556, 23.345], [8.222, 5.143, 22.253], [4.72, 6.51, 23.73], [1.808, 1.426, 15.755], [9.395, 2.826, 19.448], [7.586, 10.416, 17.478], [6.217, 7.981, 18.222], [8.464, 3.772, 13.385], [4.054, 9.67, 11.293], [3.878, 3.54, 12.69], [3.098, 8.597, 14.367], [2.949, 5.869, 16.115], [3.407, 5.631, 17.771], [4.822, 0.045, 20.154], [0.181, 3.381, 14.951], [10.454, 1.212, 17.588], [7.359, 6.696, 13.136], [1.485, 9.175, 14.841], [2.516, 9.877, 17.266], [4.374, 3.493, 14.462], [1.383, 2.231, 17.3], [7.593, 3.225, 14.826], [3.386, 7.576, 15.807], [10.189, 3.485, 13.316], [4.312, 9.835, 14.639], [4.832, 0.567, 17.693], [10.178, 0.372, 15.294], [4.474, 3.538, 18.448]]}, "structure_after_r2SCAN": {"cell_angstrom": [10.5, 10.5, 29.0], "elements": "O Si O Si O O O O O O Si O Si O O O O Si O Si O O O Si O O Si O O O O Si Si Si O O Si O Si O O O O O O O Si Si Si O Si O Si Si O Si O O O O Si O Si Si O O O O O O Si O O Hf O O O O O O O Hf O O Hf O O Hf Hf Hf Hf O O O O O Hf O O O O O Hf O Hf Hf Hf O Hf O Hf Hf O O O Hf O Hf Hf O O O O Hf O O O O O O Hf O O Hf O O Hf O O Hf Hf O O O O O O O O Ge Ge O O O O O O O Ge Ge Ge O Ge O O Pm Pm", "tags": "10001100010110110101101110011001111100011100111000100111100001000000010011211212221112221112221121211221212112211211211221221222211222112112221111111111111111111111111", "positions_angstrom": [[1.225, 3.631, 9.888], [8.499, 0.38, 6.443], [6.005, 5.307, 8.035], [9.253, 5.872, 6.978], [6.548, 2.115, 12.039], [7.051, 3.621, 9.81], [2.183, 1.842, 8.224], [8.112, 10.235, 7.886], [0.698, 2.908, 6.303], [6.161, 9.16, 9.497], [9.8, 2.844, 7.15], [7.922, 6.307, 10.618], [1.009, 2.156, 9.284], [5.594, 0.103, 7.416], [2.793, 5.46, 11.012], [8.918, 2.188, 10.92], [1.512, 9.627, 7.892], [5.592, 9.177, 11.017], [10.091, 1.973, 8.487], [9.279, 6.809, 9.86], [4.459, 3.932, 9.896], [7.318, 10.379, 5.431], [6.795, 1.085, 9.654], [4.185, 4.609, 11.372], [6.518, 9.874, 12.119], [7.854, 5.862, 6.146], [1.434, 7.113, 6.129], [9.482, 10.334, 11.99], [2.73, 8.131, 9.852], [1.994, 0.681, 5.863], [9.397, 4.352, 7.516], [10.176, 8.879, 11.793], [10.068, 1.237, 11.505], [1.255, 4.966, 10.8], [9.705, 8.028, 13.072], [5.582, 7.602, 11.274], [5.011, 2.874, 6.228], [5.503, 6.865, 5.928], [4.252, 7.87, 5.936], [9.611, 8.297, 10.404], [1.265, 9.174, 11.681], [0.845, 1.129, 10.522], [9.069, 6.907, 8.241], [4.816, 9.271, 5.22], [0.139, 5.959, 10.174], [3.224, 7.981, 12.725], [6.674, 6.489, 11.678], [2.5, 8.381, 8.284], [2.096, 2.129, 6.619], [8.59, 2.023, 6.42], [2.8, 8.767, 11.342], [5.71, 4.23, 5.647], [5.738, 3.947, 8.911], [8.437, 7.588, 14.032], [0.73, 4.673, 12.31], [7.31, 2.251, 10.628], [9.037, 6.516, 15.07], [1.685, 7.072, 7.748], [0.053, 6.23, 6.01], [9.991, 10.393, 6.137], [1.025, 9.971, 6.362], [5.647, 5.246, 11.73], [6.66, 10.376, 8.598], [6.28, 5.552, 6.434], [3.852, 8.416, 7.402], [5.303, 1.534, 5.346], [3.381, 3.003, 6.194], [5.571, 2.79, 7.772], [1.128, 8.597, 5.534], [0.074, 1.916, 12.902], [5.718, 0.02, 5.793], [2.946, 6.941, 5.443], [9.861, 5.462, 17.814], [1.487, 8.711, 16.595], [6.728, 9.73, 21.681], [7.844, 8.825, 14.919], [1.501, 5.798, 19.889], [6.725, 4.483, 21.682], [8.49, 0.455, 19.779], [8.478, 4.157, 23.493], [8.477, 9.408, 23.494], [4.975, 5.597, 21.976], [4.883, 1.93, 14.186], [10.182, 9.49, 16.475], [10.15, 1.449, 19.381], [10.226, 9.731, 21.678], [1.484, 1.714, 23.441], [8.476, 10.846, 21.968], [10.255, 6.751, 19.332], [3.102, 6.988, 19.35], [6.784, 7.062, 19.257], [10.229, 1.756, 21.487], [4.978, 1.714, 23.44], [3.224, 4.484, 21.683], [6.652, 5.608, 17.92], [3.603, 8.811, 19.097], [4.978, 10.845, 21.969], [2.928, 2.42, 18.286], [1.475, 4.155, 23.501], [3.552, 5.29, 14.587], [4.228, 3.223, 16.102], [6.727, 7.007, 21.491], [3.226, 8.261, 23.072], [8.424, 3.954, 16.209], [3.226, 3.008, 23.068], [8.175, 4.275, 18.277], [10.227, 3.01, 23.069], [1.644, 4.481, 16.689], [6.332, 0.793, 13.465], [1.472, 9.408, 23.495], [1.476, 5.595, 21.975], [8.137, 9.046, 16.96], [6.176, 4.334, 14.525], [3.229, 1.761, 21.48], [1.426, 0.46, 19.787], [3.301, 10.762, 18.974], [4.972, 4.155, 23.496], [3.938, 1.063, 15.853], [10.268, 5.246, 15.934], [10.23, 4.48, 21.682], [8.47, 1.718, 23.438], [1.195, 6.733, 15.759], [1.483, 6.967, 23.444], [1.475, 10.847, 21.967], [8.386, 5.748, 19.855], [3.231, 7.011, 21.488], [3.225, 9.735, 21.686], [10.226, 7.006, 21.491], [8.478, 6.966, 23.446], [8.829, 7.947, 18.56], [6.677, 0.882, 18.759], [6.725, 1.757, 21.482], [4.978, 9.404, 23.494], [6.728, 8.258, 23.073], [7.852, 1.706, 14.514], [6.687, 2.87, 18.52], [10.227, 8.263, 23.07], [4.928, 6.014, 19.802], [1.236, 7.819, 18.384], [6.725, 3.009, 23.066], [8.478, 5.596, 21.973], [4.977, 6.964, 23.45], [2.07, 1.87, 15.51], [9.397, 3.192, 19.335], [7.916, 10.935, 17.182], [6.51, 8.717, 18.174], [8.542, 4.09, 13.228], [4.063, 9.806, 11.157], [3.877, 3.665, 12.64], [3.271, 8.867, 14.237], [2.857, 6.038, 15.959], [3.574, 6.008, 17.561], [5.064, 0.485, 19.896], [0.105, 3.546, 14.862], [10.765, 1.912, 17.382], [7.308, 6.899, 13.102], [1.725, 9.655, 14.626], [2.633, 10.308, 17.072], [4.5, 3.772, 14.352], [1.782, 2.779, 17.014], [7.667, 3.491, 14.67], [3.383, 7.842, 15.672], [10.216, 3.63, 13.186], [4.577, 10.044, 14.481], [5.051, 0.83, 17.431], [10.437, 0.938, 15.245], [4.737, 4.057, 18.204]]}, "notes_on_the_results": {"known_limit": "Where our DFT code holds a lanthanide's 4f shell in the core, it uses pslibrary's PAW files with an added f projector. That projector was set by agreement with VASP, so a repeat in VASP isn't wholly independent. "}, "run_times": ["melt and quench of 2 cells with the learned potential PET-MAD, 64 runs (167 atoms): 2,065 to 4,726 s each on 4 vCPUs (AMD EPYC, Intel Xeon).", "r²SCAN relaxation in our DFT code, 127 runs (167 atoms): 105 to 1,175 s each on 16 vCPUs (AMD EPYC, Intel Xeon).", "HSE06 single point in our DFT code, 4 runs (167 atoms): 451 to 855 s each on 16 vCPUs (AMD EPYC)."]}